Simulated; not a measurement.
{"formula": "CsInMo2O8", "space_group": "P-3m1", "property": "spin–orbit splittings at the band edges", "method": {"name": "r²SCAN with spin–orbit coupling", "program": "dft", "known_error": "In our tests on 11 semiconductors with no atom heavier than tellurium, r²SCAN's split-off energies were typically 5% under the measured ones (in Carrier and Wei, arXiv:cond-mat/0403409), while its gaps are usually too narrow, and its spin splittings have had only one test against measurement (Sakano et al., arXiv:1205.3005)."}, "notes": ["The bands, and so the gap, were made self-consistent with spin–orbit coupling, with no atom moved.", "The crystal has an inversion, which with time reversal keeps every level twofold, so no band's spins are split.", "The remaining notes are on the crystal's structure and ground state.", "In a wide-gap oxide of Ti, V, Nb, Ta, Mo or W, the gap in r²SCAN is typically 0 to 15% below the measured edge of absorption, by our tests."], "structure": {"cell": {"a": 5.88, "c": 8.112}, "sites": [["Cs", "1a", 0, 0, 0], ["In", "1b", 0, 0, 0.5], ["Mo", "2d", "1/3", "2/3", 0.2744], ["O", "2d", "1/3", "2/3", 0.0622], ["O", "6i", 0.1673, 0.8327, 0.342]], "relaxed_in": "r²SCAN", "starting_structure": "a calculated one from the Open Quantum Materials Database"}, "values": {"r²SCAN_gap_without_the_coupling_eV": 4.67, "r²SCAN_gap_with_the_coupling_eV": 4.67, "valence_top_at": "M", "conduction_bottom_at": "M", "valence_spin_splitting_meV": 0, "valence_spin_splitting_coefficient_α_eV_Å": 0, "conduction_spin_splitting_meV": 0, "conduction_spin_splitting_coefficient_α_eV_Å": 0}, "ground_state": {"method": "r²SCAN", "program": "dft", "energy_above_hull_meV_per_atom": 0, "magnetic_order": "none"}, "notes_on_the_results": {"notes": ["Without the coupling, neither edge is a threefold level that lies clear of the other bands, so no split-off energy is given."]}, "run_times": {"this_property": ["r²SCAN+SOC single point with band energies (12 atoms, 48 k-points, with a search for the band edges over many further k-points): 14 s on 16 vCPUs (Intel Xeon)."]}}